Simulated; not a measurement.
{"subject": "a clean grain boundary", "material": "MgO (rock salt)", "boundary": "Σ13 (431)[-111] symmetric tilt boundary", "method": "Plane-wave PAW DFT in our DFT code, at 0 K, without vibrations or spin–orbit coupling. The cell is a periodic bicrystal of 144 atoms, with two equivalent boundaries about 15 Å apart. r²SCAN relaxed its atoms (to 0.01 eV/Å, from a shaken start in place of the program's test for saddles) and its third vector, with the other two held at r²SCAN's bulk lattice. The boundary's energy is the bicrystal's excess over the perfect crystal, on the same k-points in the plane. The work of separation is the energy to part one boundary into two faces in the same repeat, so it has no plastic work and no larger reconstruction. The faces are as the cut leaves them, and may keep part of the boundary. r²SCAN relaxed the faces on a coarser mesh, and their energy is on the bicrystal's. The values in HSE06 and PBEsol are single points on r²SCAN's structures, scaled evenly to each method's own bulk volume. The bicrystal's mesh has 10 k-points (7 in HSE06), a Gaussian smearing of 0.01 eV is extrapolated to none, and the smooth cutoff's middle is 540 eV in r²SCAN, 510 eV in HSE06 and 510 eV in PBEsol. The search for lower electronic states was on for these energies.", "search": "Potentials only proposed the structures. 612 trials, many with annealing, varied the grains' slide and the boundary's number of atoms, in one coincidence cell alone, at the crystal's own composition. Most ran on the learned potential NEP89, and the learned potential PET-MAD ranked the best. The first two searches, which were independent, ended on the same energy. r²SCAN relaxed 3 candidates, and this is the lowest that ended soundly, or the simplest within 0.003 J/m² plus 0.7% of it. The cut is the weakest that the potential found among 103 flat and wavy ones.", "lab_check": "Too few measurements could be compared to pass or fail our energies of oxides' boundaries. The mean error of r²SCAN was 0.83 J/m² for 2 loosely measured polycrystals, MgO and Al₂O₃ (45% of their size). Two or three ordered boundaries stood for each.", "our_tests": "These are of samples from all our crystals. Of 62 boundaries searched again, about three times as long and from other seeds, 4 fell by 3 to 5% in energy and no other by over 1%. In 30, grains 1.7 times as thick changed the energy by 1.3% on average (at most 6.5%), and the excess volume by 0.03 Å (10% of its mean). Relaxing 13 again, with no symmetry and the program's own tolerances and test for saddles, left 12 within 0.5%, while one grain of the other transformed. On six, VASP's r²SCAN was within 3% of our DFT code's in the work of separation, and in the energy within 4%, or 0.003 J/m² for a twin of 0.02.", "doubts": ["Its work of separation is an upper bound, as a larger repeat or a further search may find a weaker cut."], "geometry": {"relation": "The upper grain is the lower one turned by 180° about the boundary's normal.", "disorientation_deg": 27.8, "lower_grain's_directions": {"x": "[-111]", "y": "[2-57]"}, "r²SCAN_lattice_constants_A": [4.204, 4.204, 4.204], "in_series": ["symmetric tilt about [-111], at 27.8° (the tilt angle, which is 0° on (110))"]}, "boundary_energy_J_m2": {"r²SCAN": 2.455, "HSE06": 2.416, "PBEsol": 2.295}, "work_of_separation_J_m2": {"r²SCAN": 1.85, "HSE06": 1.61, "PBEsol": 1.75}, "agreement": "The methods agree on the sign of the boundary's energy, and span 7% of r²SCAN's value. The methods agree on the sign of the work of separation, and span 13% of r²SCAN's value.", "r²SCAN_plain_faces": {"about": "r²SCAN relaxed the perfect crystal's slab, 14 Å thick or more and in its smallest repeat, at the flat cut on this plane that the potential found weakest. Where the grains' planes differ, it's the mean of their two slabs. Those faces may be polar, and then lie far above the reconstructed ones that a real crystal would have. The work to those faces is the work of that cleaving less the boundary's energy.", "work_of_cleaving_the_perfect_crystal_J_m2": 5.31, "work_of_separation_to_those_faces_J_m2": 2.85}, "r²SCAN_form": {"about": "A bond joins unlike atoms within 2.63 Å, so any between like atoms go uncounted. An atom is disturbed if its nearest shells, of twelve or more atoms, lie, as a root mean square, over a tenth of the shortest bond from their places in either grain. A hole's radius is the distance from its middle to the nearest nucleus. Counts are for one boundary.", "excess_volume_A3_per_A2": 0.4, "repeat_in_coincidence_cells": 1, "repeat's_area_A2": 45.1, "the_boundary's_plane_is": "a mirror", "disturbed_atoms_per_nm2": 62.1, "net_bonds_missing_per_nm2": 13.3, "bonds_cut_in_separation_per_nm2": 28.9, "shortest_distances_A": {"bicrystal": {"Mg–Mg": 2.56, "Mg–O": 1.94, "O–O": 2.52}, "bulk": {"Mg–Mg": 2.97, "Mg–O": 2.1, "O–O": 2.97}}, "roomiest_hole's_radius_A": {"bicrystal": 2.02, "bulk": 1.82}}, "r²SCAN_sites": {"about": "The 12 most disturbed of the boundary's unlike sites, and then the bulk's.", "columns": ["element", "height_over_the_boundary_A", "in_each_repeat", "bonds", "shortest_bond_A", "mean_bond_A", "voronoi_volume_A3", "bader_charge_e"], "rows": [["Mg", 0.0, 1, 5, 2.15, 2.21, 12.5, 1.75], ["O", 0.0, 1, 5, 2.18, 2.24, 12.7, -1.73], ["Mg", 0.0, 1, 5, 1.95, 1.99, 9.6, 1.72], ["O", 0.0, 1, 5, 1.94, 1.98, 9.4, -1.72], ["Mg", 1.28, 2, 5, 1.94, 2.05, 10.1, 1.71], ["O", 1.26, 2, 5, 1.94, 2.03, 9.7, -1.72], ["O", 0.0, 1, 6, 2.0, 2.16, 10.2, -1.74], ["Mg", 0.0, 1, 6, 2.0, 2.14, 9.8, 1.74], ["Mg", 2.34, 2, 5, 1.94, 2.05, 10.0, 1.73], ["O", 2.3, 2, 5, 1.95, 2.05, 10.2, -1.73], ["Mg", 1.42, 2, 6, 2.01, 2.1, 9.3, 1.74], ["O", 1.43, 2, 6, 2.04, 2.11, 9.4, -1.75], ["Mg", "bulk", null, 6, 2.1, 2.1, 9.3, 1.74], ["O", "bulk", null, 6, 2.1, 2.1, 9.3, -1.74]]}, "band_edges_eV": {"about": "The bicrystal's levels are of its sampled k-points alone, which can miss their extremes by tenths of an eV, and a level within about 0.05 eV of an edge can't be told from it. The grains' edges are the perfect crystal's, aligned by the potentials at the atoms in their middles, and where the grains differ, the edge nearer to midgap is taken, and their offset alone narrows the cell's gap. A level beyond its edge, or a gap wider than the crystal's, comes from that sampling or the thin grains, and means only that no level was found in the gap there.", "r²SCAN": {"gap": 3.87, "the_perfect_crystal's_gap": 5.69, "highest_filled_level_over_the_valence_edge": 0.56, "lowest_empty_level_over_the_conduction_edge": -1.25}, "HSE06": {"gap": 4.83, "the_perfect_crystal's_gap": 6.55, "highest_filled_level_over_the_valence_edge": 0.47, "lowest_empty_level_over_the_conduction_edge": -1.25}, "PBEsol": {"gap": 3.1, "the_perfect_crystal's_gap": 4.62, "highest_filled_level_over_the_valence_edge": 0.52, "lowest_empty_level_over_the_conduction_edge": -1.0}}, "r²SCAN_other_forms": [{"repeat_in_coincidence_cells": 1, "boundary_energy_J_m2": 2.601, "excess_volume_A3_per_A2": 0.66}, {"repeat_in_coincidence_cells": 1, "boundary_energy_J_m2": 2.61, "excess_volume_A3_per_A2": 0.62}], "r²SCAN_structure": {"about": "The relaxed bicrystal, in Cartesian Å. One boundary lies at z = 15.21, and the other at about 1.", "cell": [[7.281, 0.0, 0.0], [2.427, 6.188, 0.0], [-2.429, -0.475, 30.483]], "atoms": ["O 3.83 5.52 0.79", "O 6.26 3.89 0.79", "Mg 3.04 1.15 0.79", "Mg 7.48 5.48 0.79", "O 6.49 1.07 0.79", "Mg 2.65 3.91 0.79", "O 3.62 2.79 2.06", "Mg 7.22 2.79 2.07", "Mg 4.95 4.46 2.21", "O 8.59 4.47 2.22", "Mg 0.17 0.00 2.43", "O 3.79 0.00 2.45", "O 1.15 1.65 3.09", "Mg 4.77 1.66 3.13", "Mg 2.43 3.29 3.52", "O 6.06 3.30 3.55", "Mg 7.34 5.03 3.84", "O 3.69 5.02 3.84", "Mg 2.41 0.48 4.23", "O 6.06 0.49 4.24", "Mg 7.27 2.11 4.75", "O 3.62 2.11 4.77", "O 1.22 3.81 5.12", "Mg 4.86 3.82 5.12", "Mg 2.44 5.48 5.49", "O 6.08 5.48 5.49", "O 1.21 0.95 5.95", "Mg 4.85 0.94 5.96", "O 6.07 2.61 6.37", "Mg 2.43 2.61 6.37", "Mg 7.29 4.29 6.75", "O 3.64 4.29 6.75", "O 8.50 5.95 7.16", "Mg 4.85 5.95 7.16", "Mg 7.28 1.42 7.61", "O 3.64 1.42 7.61", "O 1.21 3.09 8.00", "Mg 4.85 3.09 8.00", "O 6.07 4.77 8.39", "Mg 2.43 4.77 8.40", "O 1.21 0.24 8.84", "Mg 4.85 0.23 8.84", "O 6.06 1.90 9.25", "Mg 2.42 1.90 9.25", "Mg 7.28 3.58 9.63", "O 3.64 3.58 9.63", "Mg 4.86 5.24 10.05", "O 8.50 5.24 10.05", "O 3.63 0.71 10.51", "Mg -0.01 0.70 10.51", "Mg 4.85 2.37 10.88", "O 1.20 2.37 10.88", "O 6.08 4.07 11.24", "Mg 2.44 4.08 11.25", "O 3.65 5.70 11.77", "Mg 7.30 5.70 11.77", "O 6.02 1.17 12.16", "Mg 2.37 1.16 12.16", "O 3.65 2.88 12.46", "Mg 7.28 2.89 12.48", "Mg 4.94 4.53 12.87", "O 1.27 4.53 12.91", "O 3.49 0.00 13.55", "Mg -0.17 0.00 13.57", "O 1.12 1.72 13.78", "Mg 4.76 1.73 13.79", "Mg 2.49 3.40 13.93", "O 6.09 3.40 13.95", "O 3.22 5.11 15.21", "O 5.88 0.66 15.21", "O 3.45 2.29 15.21", "Mg 6.67 5.04 15.21", "Mg 2.23 0.71 15.21", "Mg -0.22 2.27 15.21", "O 6.09 3.40 16.47", "Mg 2.49 3.39 16.49", "Mg 4.76 1.73 16.63", "O 1.12 1.72 16.64", "Mg -0.17 0.00 16.85", "O 3.49 0.00 16.87", "O 1.27 4.53 17.50", "Mg 4.94 4.53 17.54", "Mg 0.00 2.89 17.93", "O 3.65 2.88 17.96", "Mg 2.37 1.16 18.26", "O 6.02 1.17 18.26", "Mg 7.30 5.70 18.65", "O 3.65 5.70 18.65", "Mg 2.44 4.08 19.17", "O 6.08 4.07 19.18", "O 1.20 2.37 19.53", "Mg 4.85 2.37 19.54", "Mg -0.01 0.70 19.90", "O 3.63 0.71 19.91", "O 1.22 5.24 20.36", "Mg 4.86 5.24 20.37", "O 3.64 3.57 20.79", "Mg 0.00 3.58 20.79", "Mg 2.42 1.90 21.17", "O 6.06 1.90 21.17", "O 1.21 0.24 21.58", "Mg 4.86 0.23 21.58", "Mg 2.43 4.76 22.02", "O 6.07 4.76 22.02", "O 1.21 3.09 22.42", "Mg 4.85 3.09 22.42", "O 3.64 1.43 22.82", "Mg 0.00 1.42 22.82", "O -1.21 -0.24 23.24", "Mg 2.43 -0.24 23.24", "O 3.64 4.29 23.67", "Mg 0.00 4.29 23.67", "Mg 2.43 2.62 24.06", "O 6.07 2.62 24.06", "O 1.21 0.95 24.46", "Mg 4.85 0.95 24.47", "Mg 2.42 5.48 24.90", "O 6.07 5.48 24.91", "O 1.22 3.81 25.31", "Mg 4.86 3.81 25.31", "O 3.64 2.14 25.70", "Mg 0.00 2.14 25.70", "Mg 2.42 0.47 26.11", "O -1.22 0.47 26.12", "O 3.65 5.01 26.58", "Mg 0.01 5.01 26.58", "Mg 2.43 3.34 26.94", "O 6.08 3.34 26.95", "O 1.20 1.64 27.30", "Mg 4.84 1.64 27.32", "O 3.63 0.01 27.83", "Mg -0.02 0.01 27.83", "O 1.26 4.55 28.23", "Mg 4.91 4.55 28.23", "O 3.63 2.83 28.52", "Mg 0.00 2.82 28.55", "Mg 2.34 1.18 28.94", "O -1.28 1.18 28.98", "O 3.79 5.71 29.62", "Mg 0.17 5.71 29.64", "O 6.16 3.99 29.84", "Mg 2.52 3.98 29.86", "Mg 4.79 2.32 30.00", "O 1.19 2.31 30.01"]}, "run_times": ["search for the boundary's low forms, on the learned potential NEP89 (in LAMMPS) and the learned potential PET-MAD, 2 runs: 522 to 542 s each on 16 vCPUs (AMD EPYC).", "r²SCAN relaxation of the bulk, in our DFT code (2 atoms): 5 s on 16 vCPUs (AMD EPYC).", "r²SCAN relaxation of one form of the boundary, with single points of it and of the perfect crystal, in our DFT code, 3 runs (144 to 146 atoms): 79 to 178 s each on 16 vCPUs (AMD EPYC).", "r²SCAN single points of the bicrystal and the perfect crystal, in our DFT code, 3 runs (144 to 146 atoms): 266 to 352 s each on 16 vCPUs (Intel Xeon).", "search for the weakest cut, on the learned potential PET-MAD (144 atoms): 127 s on 16 vCPUs (AMD EPYC).", "r²SCAN relaxation and single point of the cleaved cell, in our DFT code, 2 runs (68 to 144 atoms): 120 to 249 s each on 16 vCPUs (AMD EPYC, Intel Xeon).", "HSE06 relaxation of the bulk, in our DFT code (2 atoms): 25 s on 16 vCPUs (AMD EPYC).", "HSE06 single points of the bicrystal and the perfect crystal, in our DFT code (144 atoms): 64 s on one H100.", "HSE06 single point of the cleaved cell, in our DFT code (144 atoms): 58 s on one H100.", "PBEsol relaxation of the bulk, in our DFT code (2 atoms): 5 s on 16 vCPUs (AMD EPYC).", "PBEsol single points of the bicrystal and the perfect crystal, in our DFT code (144 atoms): 213 s on 16 vCPUs (Intel Xeon).", "PBEsol single point of the cleaved cell, in our DFT code (144 atoms): 258 s on 16 vCPUs (Intel Xeon).", "search for the perfect crystal's weakest flat cut, on the learned potential PET-MAD (68 atoms): 29 s on 8 vCPUs (Intel Xeon)."]}